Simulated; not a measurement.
{"formula": "BaZnF4", "space_group": "Cmc2_1", "property": "point defect", "of": {"defect": "S on F's site", "site": ["F", "4a", 0, 0.0777, 0.5483]}, "method": {"name": "HSE06 supercell at one k-point, with the atoms held where r²SCAN left them after a search in PBEsol, and corrected for its size", "program": "VASP 6.6.1, with our DFT code for the band gap and the permittivities, and pydefect 0.10.1 for the correction"}, "notes": ["The remaining notes are on the crystal's structure and ground state.", "The gap of a halide in r²SCAN is typically 25 to 35% too narrow, by our tests."], "caution": "Some of these results are doubtful; see the notes after them.", "values": {"host_band_gap_eV": 7.14, "stable_charges": [3, 1, 0, -1], "further_charges_may_be_stable": true, "transition_levels": [{"charges": "+3/+1", "above_valence_band_eV": 1.86, "below_conduction_band_eV": 5.28}, {"charges": "+1/0", "above_valence_band_eV": 2.41, "below_conduction_band_eV": 4.73}, {"charges": "0/-1", "above_valence_band_eV": 2.95, "below_conduction_band_eV": 4.19}]}, "structure": {"cell": {"a": 4.212, "b": 14.497, "c": 5.823}, "sites": [["Ba", "4a", 0, 0.1463, 0], ["Zn", "4a", 0, 0.4122, 0.0375], ["F", "4a", 0, 0.0777, 0.5483], ["F", "4a", 0, 0.3012, 0.2394], ["F", "4a", 0, 0.3312, 0.767], ["F", "4a", 0, 0.4718, 0.3615]], "relaxed_in": "r²SCAN", "starting_structure": "a measured one from the Crystallography Open Database"}, "ground_state": {"method": "r²SCAN", "program": "our DFT code", "energy_above_hull_meV_per_atom": 2, "magnetic_order": "none"}, "notes_on_the_results": {"notes": ["Charges from +3 to −1 were calculated, in a supercell of 48 atoms whose images lie 9.5 Å apart. There, at one mean-value k-point, away from Γ, VASP relaxed 17 defect structures with PBEsol, and then, with r²SCAN, the best at each charge that the defect held. A relaxation stops, often at its first step in the second functional, once it is predicted to gain under 4 meV more in the first or 8 meV in the second, and that gain is counted. One that runs out of steps may have up to 50 meV left. The size correction (after Kumagai and Oba) uses a static permittivity of 9.7 to 16.3 by axis. Of three sites it is on the one that is lowest at a charge of −1, by 0.27 and 1.25 eV in PBEsol. Its other charges were started only there, and on another site its levels may differ. Of the four sites that F has, only three were calculated.", "VASP then ran HSE06 on five of the defect's structures and on the perfect cell, with the atoms held. Those are the states that were stable in r²SCAN or might become so, and the hybrid hasn't tested any other charge. The valence-band top is the perfect cell's highest level, moved by r²SCAN's step from its k-point to the true top, and the gap of 7.1 eV is HSE06's by our DFT code.", "As the Fermi level rises through the gap, the defect's charge goes from +3 to +1, then 0, then −1. (+3/+1) lies 1.86 eV above the valence-band top and 5.28 eV below the conduction-band bottom. It takes more than one electron at once (negative U), and there the charge +2 lies 0.15 eV higher. (+1/0) lies 2.41 eV above the valence-band top and 4.73 eV below the conduction-band bottom. (0/−1) lies 2.95 eV above the valence-band top and 4.19 eV below the conduction-band bottom.", "Counting from the valence-band top, the study from r²SCAN's energies, in the same gap, has (+3/+1) at 1.80 eV; (+1/0) at 2.21 eV; (0/−1) at 3.08 eV.", "At a charge of −1, it has 2 Zn at 2.25 Å and 3 Ba at 3.03 to 3.18 Å, where F had 2 Zn at 2.11 Å and 2 Ba at 2.81 to 3.34 Å, and lies 0.4 Å off the site. At a charge of 0, with one unpaired electron and 83% of the atoms' spin on one S, it has 2 Zn at 2.31 Å, 1 F at 2.74 Å and 3 Ba at 3.14 to 3.27 Å, where F had 2 Zn at 2.11 Å, 3 Ba at 2.81 to 3.34 Å and 1 F at 2.82 Å, and lies 0.4 Å off the site. At a charge of +1, it has 1 F at 1.73 Å, where F had 2 Zn at 2.11 Å and 1 Ba at 2.81 Å (of which 1 Ba is now 3.42 Å away and 2 Zn are now 2.33 to 2.49 Å away), and lies 0.5 Å off the site, and one F atom has moved 0.8 Å towards the defect's site. At a charge of +3, it has 2 F at 1.69 to 1.72 Å, where F had 2 Zn at 2.11 Å and 1 Ba at 2.81 Å (of which 1 Ba is now 3.26 Å away and 2 Zn are now 2.83 to 2.90 Å away), and lies 1.0 Å off the site, and 2 F atoms have moved 1.0 to 1.1 Å towards the defect's site.", "At a charge of +3, HSE06 leaves a force of 0.7 eV/Å, net of any in the perfect cell, on an atom, so that state might gain up to some tenths of an eV by relaxing.", "At a charge of +3 and +2 at least one starting structure didn't settle, or rearranged the whole cell, and is left out.", "No charge more positive than +3 was calculated, though it may reach one, so a level may be missing. Only the nearest neighbours are listed, so longer bonds may be left out.", "HSE06 often makes so wide a gap too narrow, by a few tenths of an eV or, in the widest, by over 2 eV, so levels may lie further from one edge or both than is given, and one just inside the true gap may be missed."], "on_the_method": {"known_error": "Only two deep acceptors' levels were checked, which were 0.06 and 0.13 eV deeper than measured."}}, "run_times": {"this_property": ["Our DFT code, r²SCAN single point (12 atoms, 48 k-points): 11 s on 4 vCPUs (AMD EPYC).", "Our DFT code, HSE06 single point with band energies (12 atoms, 36 k-points, bands at 3 k-points): 51 s on 16 vCPUs (AMD EPYC).", "Our DFT code, r²SCAN single point with band energies (12 atoms, 135 k-points, bands at 4 k-points): 13 s on 4 vCPUs (AMD EPYC).", "Our DFT code, r²SCAN DFPT Γ-point phonons, permittivity and Born charges with their ground state (12 atoms, 48 k-points, further k-points of its own for the field's response): 24 s on 16 vCPUs (AMD EPYC).", "pydefect, finite-size charge corrections, 22 runs: 2 to 3 s each on 4 vCPUs (AMD EPYC), summing to 46 s.", "Its runs, timed or not, include those on the perfect crystal, and the semilocal search for the defect's structures."]}}